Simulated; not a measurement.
{"formula": "TmTl3", "space_group": "Pm-3m", "property": "relaxed structure and formation energy", "method": {"name": "r²SCAN", "program": "our DFT code", "known_error": "On compounds of trivalent lanthanides with 4f in the core in our tests, it missed measured volumes by 1.5% and five formation enthalpies by 0.1 eV per atom on average. Its competing phases and elements may have used one too. Put on one zero, their energies agreed within 0.13 meV per atom in nine of ten, but about one magnetic run in fifty ended in another state."}, "notes": ["A learned potential took the relaxation's first steps, and DFT finished it. No distortion of lower symmetry was looked for, except any that an order of spins or orbitals brings, so the crystal may be unstable against one.", "The values with spin–orbit coupling rest on a further run, with no atom moved. All the others leave it out. In our tests on six compounds, our DFT code and VASP differed by 0.01 eV per atom on average in the coupling's effect on the formation energy. The coupling's change in the states at the Fermi level is from a coarse mesh of k-points, which in our tests left it up to 0.06 per eV per atom off.", "The hull is built from a list of measured and predicted phases of these elements, in the same method. Most of those were relaxed by a learned potential and then loosely by DFT, which in a few left the potential's cell as it was.", "The states at the Fermi level are averaged over about 0.1 eV.", "Tm is calculated as trivalent, with its 4f electrons held in the core, so their moment and levels are left out. Its PAW file is pslibrary's, regenerated with an added f projector that was set by agreement with VASP.", "Its values with spin–orbit coupling are our DFT code's without it, plus the changes that VASP finds in r²SCAN, since our DFT code can't add it with our PAW files that hold 4f electrons in the core."], "structure": {"cell": {"a": 4.696}, "sites": [["Tm", "1a", 0, 0, 0], ["Tl", "3c", 0, 0.5, 0.5]], "relaxed_in": "r²SCAN", "before_relaxation": {"source": "a measured one from the Crystallography Open Database", "space_group": "Pm-3m", "cell": {"a": 4.655}, "sites": [["Tm", "1a", 0, 0, 0], ["Tl", "3c", 0, 0.5, 0.5]]}}, "values": {"formation_energy_eV_per_atom": -0.228, "energy_above_hull_meV_per_atom": 0, "band_gap_eV": 0.0, "states_at_fermi_level_per_eV_per_atom": 0.47, "unenhanced_sommerfeld_coefficient_mJ_per_K2_per_mol_of_atoms": 1.1, "density_g_per_cm3": 12.54, "volume_Å3_per_atom": 25.89, "magnetic_order_without_4f_moments": "none", "formation_energy_with_spin_orbit_eV_per_atom": -0.259, "band_gap_with_spin_orbit_eV": 0.0, "states_at_fermi_level_with_spin_orbit_per_eV_per_atom": 0.53, "dimensions_of_bonding": 3, "is_polar": false, "nearest_neighbours_Å": {"Tm–Tl": 3.32}, "neighbours": {"Tm": "12 Tl at 3.32 Å [cuboctahedron]", "Tl": "4 Tm at 3.32 Å and 8 Tl at 3.32 Å [cuboctahedron]"}, "lowest_mixture_of_other_formulas": [{"formula": "TmTl2", "space_group": "Cmmm", "share_of_atoms": 0.75, "formation_energy_eV_per_atom": -0.301, "structure_is_from": "OQMD"}, {"formula": "Tl", "share_of_atoms": 0.25}], "energy_above_that_mixture_meV_per_atom": -2}, "measured": ["Measured at an unlisted temperature: a = 4.655 Å (Moriarty et al., Acta Crystallographica 21, 840, 1966; COD 2311054). The relaxed volume is 2.7% larger.", "Measured: volume 25.22 Å³/atom (diffraction)."], "notes_on_the_results": {"notes": ["The formation energy is relative to hcp Tm (with weak ferromagnetic 5d moments in r²SCAN; another order or stacking of that metal may lie slightly lower) and hcp Tl.", "Learned potentials relaxed some other structures of this formula and put them higher, and DFT didn't calculate them. The nearest is in space group P6_3/mmc, and is estimated to lie about 65 meV per atom higher.", "The relaxed crystal is itself among the listed phases, one from the Materials Project, and the Materials Project or the COD lists a sample in its space group.", "Formation energies here have false steps from one lanthanide to the next. The energy above the hull mostly cancels these steps. These calculations overstate the lanthanides' contraction. In our r²SCAN tests against measured cells, insulators' volumes were typically 2% too large with Pr or Nd and 1 to 2% too small with Dy to Tm, against 0.5% too large with Y, La or Lu.", "No lower state came from starting with parallel or opposed spins."]}, "run_times": {"relaxation_and_ground_state": ["Our DFT code, r²SCAN single point, 8 runs: from 4 s (8 atoms, 6×6×6 k-mesh, spin-polarised, light settings) to 10 s (8 atoms, 250 k-points, spin-polarised, light settings) on 4 vCPUs (AMD EPYC), summing to 54 s.", "Our DFT code, r²SCAN relaxation, 2 runs (4 atoms): 8 s (500 k-points, 5 steps) and 14 s (2,048 k-points, 4 steps) on 4 vCPUs (AMD EPYC).", "Our DFT code, r²SCAN single point with band energies (4 atoms, 500 k-points, bands at 85 k-points): 8 s on 4 vCPUs (AMD EPYC)."]}}